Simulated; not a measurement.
{"material": "Cu(111) on ZrN(001) (rock salt structure)", "family": "metal films on conducting carbides and nitrides", "design": {"metal": "Cu(111)", "substrate": "ZrN(001)"}, "interface": "Cu(111) on ZrN(001) (rock salt structure)", "metal_structure": "fcc", "model": "A clean film on a clean face, at 0 K. It is strained to a common cell with at least six of its atoms to a layer, and never to a smaller one or a multiple of that, even where the two lattices match, so it usually meets the face at many different sites. The work of adhesion is the work to part them, or twice the metal's surface energy if that is less. The contact angle follows from it by the Young–Dupré equation.", "method": "r²SCAN+rVV10 with PAW at 450 eV, in the DFT code. The learned potential PET-MAD searched for the face's reconstruction and the film's placing, and DFT relaxed the lowest that it found, with the ceramic's lower half held and the film's outer layers rigid. There is no dipole correction. Each material's crystal and surface energy, and an insulator's band edges, were calculated once beforehand, and aren't among this design's timed runs.", "check_against_measurements": {"summary": "The work of adhesion was compared with published wetting, mostly read at second hand (Samsonov 1980, Xiao 1996, Nicholas 1998, Frage 2002, and others). Nearly all is of liquid drops, whose works were divided by 0.78, the median ratio of the liquids' measured tensions to the calculated surface energies. Only six pairs on these crystals were scored, too few for a verdict. Changes between Ag, Cu, Co and Ni on TiN were 0.89 J/m² off, against 1.68 for predicting none. The one change of substrate was 2.7 J/m² off, against a single doubtful angle for Co on ZrN, so the least change is supported only for a change of metal. On TiN and TiC, Ag, Cu, Co and Sn came out 0.5 to 1.2 J/m² too high. Pairs that reacted in the laboratory or were disputed were left out, though some are allowed here, such as Co on TiC. The angle was not scored, and the height is unchecked. Those six are all on the rock salt structure. Two that were found later, Cu on Mo₂C and Ag on Ti₂SnC, were missed by 0.1 and 0.2 J/m². The second was calculated to wet fully, so its value is just twice silver's surface energy. The other structures are unchecked, as are films of Sb, Bi and compounds.", "properties": {"work of adhesion": {"bar": "missed, with an error in a change of 1.30 J/m² where at most 0.45 was allowed, on 4 independent changes where 8 were needed", "least_change_taken_as_resolved": "1.5 J/m²"}}}, "work_of_adhesion_J_per_m2": 2.37, "work_to_part_J_per_m2": 2.37, "work_to_part_before_sides_relax_J_per_m2": 3.11, "work_to_part_by_PET_MAD_J_per_m2": 1.64, "given_back_as_sides_relax_J_per_m2": {"film": 0.13, "ceramic": 0.61}, "contact_angle_degrees": 74, "metal_surface_energy_J_per_m2": 1.85, "ceramic_surface_energy_mean_of_both_faces_J_per_m2": 1.92, "first_layer_above_highest_ceramic_atom_angstrom": 2.48, "first_layer_to_nearest_ceramic_atom": {"Cu–Zr": {"least_angstrom": 2.67, "mean_angstrom": 2.86, "film_atoms": 15, "film_atoms_near_the_least": 15, "near_means_within_angstrom": 0.35}, "Cu–N": {"least_angstrom": 2.25, "mean_angstrom": 3.02, "film_atoms": 15, "film_atoms_near_the_least": 2, "near_means_within_angstrom": 0.35}}, "in_the_top_angstrom_of_a_cell_of_the_bare_face": "1 N and 1 Zr", "area_angstrom2": 83.8, "film_principal_strains": [0.0283, -0.0105], "angle_as_laid_between_film_shortest_in_plane_bond_and_face_shortest_repeat_degrees": 0.0, "k_mesh": [3, 3, 1], "structure_relaxed_by_PET_MAD": {"cell_angstrom": [[6.473, 6.473, 0.0], [-6.473, 6.473, 0.0], [0.0, 0.0, 26.765]], "elements": ["Zr", "Zr", "Zr", "Zr", "Zr", "Zr", "Zr", "Zr", "N", "N", "N", "N", "N", "N", "N", "N", "Zr", "Zr", "Zr", "Zr", "Zr", "Zr", "Zr", "Zr", "N", "N", "N", "N", "N", "N", "N", "N", "Zr", "Zr", "Zr", "Zr", "Zr", "Zr", "Zr", "Zr", "N", "N", "N", "N", "N", "N", "N", "N", "Zr", "Zr", "Zr", "Zr", "Zr", "Zr", "Zr", "Zr", "N", "N", "N", "N", "N", "N", "N", "N", "Cu", "Cu", "Cu", "Cu", "Cu", "Cu", "Cu", "Cu", "Cu", "Cu", "Cu", "Cu", "Cu", "Cu", "Cu", "Cu", "Cu", "Cu", "Cu", "Cu", "Cu", "Cu", "Cu", "Cu", "Cu", "Cu", "Cu", "Cu", "Cu", "Cu", "Cu", "Cu", "Cu", "Cu", "Cu", "Cu", "Cu", "Cu", "Cu", "Cu", "Cu", "Cu", "Cu", "Cu", "Cu", "Cu", "Cu", "Cu", "Cu", "Cu", "Cu", "Cu", "Cu", "Cu", "Cu", "Cu", "Cu", "Cu", "Cu", "Cu"], "positions_angstrom": [[-1.618, 4.854, 5.649], [-1.618, 8.091, 5.649], [1.618, 1.618, 5.649], [1.618, 4.854, 5.649], [1.618, 8.091, 5.649], [1.618, 11.328, 5.649], [4.855, 4.854, 5.649], [4.855, 8.091, 5.649], [-3.236, 6.472, 5.5], [-3.236, 9.709, 5.5], [0.0, 3.236, 5.5], [0.0, 6.472, 5.5], [0.0, 9.709, 5.5], [0.0, 12.946, 5.5], [3.237, 6.472, 5.5], [3.237, 9.709, 5.5], [-3.236, 3.236, 7.828], [-3.236, 6.473, 7.828], [0.0, 0.0, 7.828], [-0.0, 3.236, 7.828], [-0.0, 6.473, 7.828], [-0.0, 9.71, 7.828], [3.236, 3.236, 7.828], [3.236, 6.473, 7.828], [-1.618, 4.855, 7.828], [-1.618, 8.091, 7.828], [1.618, 1.618, 7.828], [1.618, 4.855, 7.828], [1.618, 8.091, 7.828], [-4.855, 4.855, 7.828], [4.855, 4.855, 7.828], [-1.618, 1.618, 7.828], [-1.613, 4.851, 10.114], [-1.623, 8.095, 10.11], [1.617, 1.624, 10.117], [1.617, 4.85, 10.12], [1.62, 8.094, 10.108], [-4.853, 4.854, 10.105], [4.848, 4.853, 10.108], [-1.615, 1.624, 10.113], [-3.232, 6.471, 10.224], [3.234, 3.239, 10.237], [0.005, 3.239, 10.241], [0.004, 6.473, 10.222], [0.0, 9.713, 10.22], [0.002, -0.002, 10.219], [3.238, 6.473, 10.224], [-3.23, 3.24, 10.227], [-3.263, 3.242, 12.534], [-3.248, 6.465, 12.512], [0.008, -0.021, 12.504], [-0.013, 3.218, 12.558], [-0.007, 6.499, 12.497], [0.017, 9.718, 12.521], [3.271, 3.23, 12.553], [3.257, 6.487, 12.509], [-1.604, 4.86, 12.365], [-1.621, 8.096, 12.324], [-4.853, 8.075, 12.352], [1.619, 4.864, 12.381], [1.622, 8.102, 12.314], [-4.849, 4.851, 12.312], [-1.626, 11.328, 12.338], [-1.61, 1.614, 12.336], [2.772, 11.56, 15.088], [1.493, 9.394, 15.13], [6.678, 13.712, 15.167], [5.326, 11.544, 14.824], [1.496, 13.755, 15.002], [0.209, 11.561, 15.112], [-1.09, 9.394, 15.153], [4.086, 13.738, 15.11], [0.208, 15.922, 15.257], [-1.091, 13.749, 15.067], [-2.349, 11.556, 14.97], [2.785, 15.9, 15.235], [4.081, 9.398, 15.186], [-3.691, 13.722, 15.153], [1.52, 18.015, 14.654], [4.114, 12.199, 17.121], [2.78, 10.062, 17.181], [1.496, 7.884, 17.204], [6.684, 12.154, 17.04], [2.791, 14.353, 17.17], [1.501, 12.223, 17.158], [0.208, 10.061, 17.178], [5.386, 14.36, 17.196], [1.503, 16.532, 17.221], [0.205, 14.353, 17.161], [-1.111, 12.213, 17.144], [4.104, 16.537, 17.19], [-1.11, 16.536, 17.2], [-2.39, 14.357, 17.187], [-3.702, 12.17, 17.069], [5.382, 12.88, 19.21], [4.087, 10.722, 19.21], [2.792, 8.565, 19.21], [1.498, 6.407, 19.21], [4.087, 15.038, 19.21], [2.792, 12.88, 19.21], [1.498, 10.722, 19.21], [0.203, 8.565, 19.21], [2.792, 17.196, 19.21], [1.498, 15.038, 19.21], [0.203, 12.88, 19.21], [-1.092, 10.722, 19.21], [0.203, 17.196, 19.21], [-1.092, 15.038, 19.21], [-2.386, 12.88, 19.21], [2.792, 11.442, 21.265], [1.498, 9.284, 21.265], [6.676, 13.599, 21.265], [5.382, 11.442, 21.265], [1.498, 13.599, 21.265], [0.203, 11.442, 21.265], [-1.092, 9.284, 21.265], [4.087, 13.599, 21.265], [0.203, 15.757, 21.265], [-1.092, 13.599, 21.265], [-2.386, 11.442, 21.265], [2.792, 15.757, 21.265], [4.087, 9.284, 21.265], [-3.681, 13.599, 21.265], [1.498, 17.915, 21.265]]}, "structure_relaxed_by_DFT": {"cell_angstrom": [[6.473, 6.473, 0.0], [-6.473, 6.473, 0.0], [0.0, 0.0, 26.765]], "elements": ["Zr", "Zr", "Zr", "Zr", "Zr", "Zr", "Zr", "Zr", "N", "N", "N", "N", "N", "N", "N", "N", "Zr", "Zr", "Zr", "Zr", "Zr", "Zr", "Zr", "Zr", "N", "N", "N", "N", "N", "N", "N", "N", "Zr", "Zr", "Zr", "Zr", "Zr", "Zr", "Zr", "Zr", "N", "N", "N", "N", "N", "N", "N", "N", "Zr", "Zr", "Zr", "Zr", "Zr", "Zr", "Zr", "Zr", "N", "N", "N", "N", "N", "N", "N", "N", "Cu", "Cu", "Cu", "Cu", "Cu", "Cu", "Cu", "Cu", "Cu", "Cu", "Cu", "Cu", "Cu", "Cu", "Cu", "Cu", "Cu", "Cu", "Cu", "Cu", "Cu", "Cu", "Cu", "Cu", "Cu", "Cu", "Cu", "Cu", "Cu", "Cu", "Cu", "Cu", "Cu", "Cu", "Cu", "Cu", "Cu", "Cu", "Cu", "Cu", "Cu", "Cu", "Cu", "Cu", "Cu", "Cu", "Cu", "Cu", "Cu", "Cu", "Cu", "Cu", "Cu", "Cu", "Cu", "Cu", "Cu", "Cu", "Cu", "Cu"], "positions_angstrom": [[-1.618, 4.854, 5.649], [-1.618, 8.091, 5.649], [1.618, 1.618, 5.649], [1.618, 4.854, 5.649], [1.618, 8.091, 5.649], [1.618, 11.328, 5.649], [4.855, 4.854, 5.649], [4.855, 8.091, 5.649], [-3.236, 6.472, 5.5], [-3.236, 9.709, 5.5], [0.0, 3.236, 5.5], [0.0, 6.472, 5.5], [0.0, 9.709, 5.5], [0.0, 12.946, 5.5], [3.237, 6.472, 5.5], [3.237, 9.709, 5.5], [-3.236, 3.236, 7.828], [-3.236, 6.473, 7.828], [0.0, 0.0, 7.828], [0.0, 3.236, 7.828], [0.0, 6.473, 7.828], [0.0, 9.71, 7.828], [3.236, 3.236, 7.828], [3.236, 6.473, 7.828], [-1.618, 4.855, 7.828], [-1.618, 8.091, 7.828], [1.618, 1.618, 7.828], [1.618, 4.855, 7.828], [1.618, 8.091, 7.828], [-4.855, 4.855, 7.828], [4.855, 4.855, 7.828], [-1.618, 1.618, 7.828], [-1.61, 4.854, 10.101], [-1.624, 8.1, 10.091], [1.618, 1.624, 10.096], [1.617, 4.854, 10.113], [1.621, 8.1, 10.09], [-4.851, 4.854, 10.085], [4.847, 4.854, 10.093], [-1.613, 1.625, 10.093], [-3.235, 6.474, 10.206], [3.232, 3.24, 10.215], [0.003, 3.239, 10.217], [0.001, 6.48, 10.205], [-0.002, 9.715, 10.205], [0.0, -0.001, 10.205], [3.236, 6.478, 10.207], [-3.232, 3.241, 10.208], [-3.255, 3.248, 12.53], [-3.246, 6.467, 12.506], [0.007, -0.018, 12.501], [-0.012, 3.224, 12.552], [-0.008, 6.51, 12.496], [0.011, 9.726, 12.518], [3.26, 3.233, 12.551], [3.253, 6.496, 12.506], [-1.592, 4.864, 12.313], [-1.63, 8.102, 12.287], [-4.857, 8.08, 12.297], [1.61, 4.87, 12.343], [1.623, 8.114, 12.282], [-4.846, 4.853, 12.279], [-1.642, 11.332, 12.292], [-1.605, 1.618, 12.292], [2.756, 11.566, 15.048], [1.487, 9.38, 15.089], [6.68, 13.681, 15.134], [5.317, 11.538, 14.809], [1.496, 13.771, 14.972], [0.215, 11.574, 15.076], [-1.068, 9.388, 15.118], [4.089, 13.734, 15.076], [0.198, 15.921, 15.203], [-1.099, 13.753, 15.031], [-2.34, 11.549, 14.947], [2.804, 15.901, 15.19], [4.055, 9.399, 15.147], [-3.692, 13.698, 15.122], [1.527, 17.994, 14.583], [4.108, 12.197, 17.074], [2.77, 10.064, 17.132], [1.493, 7.886, 17.151], [6.684, 12.149, 17.02], [2.789, 14.357, 17.123], [1.499, 12.225, 17.113], [0.211, 10.065, 17.128], [5.385, 14.358, 17.145], [1.503, 16.528, 17.155], [0.202, 14.358, 17.113], [-1.109, 12.214, 17.096], [4.112, 16.536, 17.139], [-1.117, 16.534, 17.142], [-2.391, 14.358, 17.138], [-3.704, 12.166, 17.043], [5.38, 12.872, 19.149], [4.086, 10.715, 19.149], [2.791, 8.557, 19.149], [1.496, 6.399, 19.149], [4.086, 15.03, 19.149], [2.791, 12.872, 19.149], [1.496, 10.715, 19.149], [0.202, 8.557, 19.149], [2.791, 17.188, 19.149], [1.496, 15.03, 19.149], [0.202, 12.872, 19.149], [-1.093, 10.715, 19.149], [0.202, 17.188, 19.149], [-1.093, 15.03, 19.149], [-2.387, 12.872, 19.149], [2.791, 11.434, 21.205], [1.496, 9.276, 21.205], [6.675, 13.592, 21.205], [5.38, 11.434, 21.205], [1.496, 13.592, 21.205], [0.202, 11.434, 21.205], [-1.093, 9.276, 21.205], [4.086, 13.592, 21.205], [0.202, 15.749, 21.205], [-1.093, 13.592, 21.205], [-2.387, 11.434, 21.205], [2.791, 15.749, 21.205], [4.086, 9.276, 21.205], [-3.682, 13.592, 21.205], [1.496, 17.907, 21.205]]}, "run_times": ["search of a film's placings with PET-MAD (124 atoms): 60 s on 16 vCPUs (AMD EPYC).", "r²SCAN+rVV10 relaxation of a slab, 5 runs (60 to 124 atoms): 54 to 365 s each on 16 vCPUs (AMD EPYC, Intel Xeon)."]}